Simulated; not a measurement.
{"formula": "K4Sb3", "space_group": "Cmcm", "property": "optical response and colour of a metal", "method": {"name": "r²SCAN+rVV10", "program": "dft", "known_error": "In our tests on 21 metals, its reflectance near 633 nm missed the measured one by 4 percentage points in the median, but by 19 to 28 in copper, TiN and AuAl₂, and in an earlier test by 38 in VN."}, "notes": ["The spectrum is that of independent particles, without local fields or spin–orbit coupling. The free electrons' damping isn't calculated, but taken as 0.1 eV. The transitions between bands are smeared by 0.1 eV, and their lifetimes, which would smooth peaks and dips, are left out.", "A reflectance is a flat surface's at normal incidence, and the colour is that of its mirror reflection in daylight. They and ε are means over polarisations. The film is free-standing and has that mean ε, and the sunlight is AM1.5G. The sphere is far smaller than the wavelength, and a value for a range is a mean over photon energy. The dip is the lowest clear local minimum from 390 to 750 nm, and its place is only rough.", "The lowest plasmon is taken as the first energy at which ε₁ rises through zero with an ε₂ under 2, or under 5 if that zero is sharp. The strongest peak of energy loss can lie far higher."], "caution": "Some of these results are doubtful; see the notes after them.", "structure": {"cell": {"a": 5.361, "b": 12.256, "c": 16.746}, "sites": [["K", "4a", 0, 0, 0], ["K", "4c", 0, 0.029, 0.25], ["K", "8f", 0, 0.3058, 0.1063], ["Sb", "4c", 0, 0.7338, 0.25], ["Sb", "8f", 0, 0.3923, 0.6111]], "relaxed_in": "r²SCAN+rVV10", "starting_structure": "a guess, made by putting other elements into another crystal's structure, and relaxing or resizing it with learned potentials"}, "values": {"unscreened_plasma_energy_of_free_electrons_eV": 1.33, "least_unscreened_plasma_energy_over_polarisations_eV": 0.35, "polarisation_of_plasmon_and_onset": "along a", "lowest_plasmon_eV": 1.13, "interband_onset_eV": 0.81, "width_of_clear_window_above_plasmon_eV": 0.0, "reflectance_percent": {"450 nm": 22, "550 nm": 30, "633 nm": 26, "650 nm": 25}, "permittivity_at_633_nm": {"ε1": 10, "ε2": 4.2}, "dip_in_reflectance": {"wavelength_nm": 470, "reflectance_percent": 21}, "interband_ε2": {"0.5 eV": 0.7, "0.75 eV": 1.6, "1 eV": 5.9, "1.25 eV": 2.4, "1.5 eV": 0.75, "2 eV": 5.2, "3 eV": 3.9, "5 eV": 5.9}, "colour_CIELAB": {"L*": 60, "a*": -2, "b*": 10, "C*": 10}, "sunlight_absorbed_by_an_opaque_piece_percent": 74, "daylight_through_a_10_nm_film_percent": 52, "width_of_hyperbolic_range_eV": 0.51, "absorption_of_a_small_sphere_in_water_um2_per_um3": {"400 to 700 nm": 9.5, "700 to 1350 nm": 3.9}, "mean_interband_ε2_from_800_to_2500_nm": 2.6}, "ground_state": {"method": "r²SCAN+rVV10", "program": "dft", "energy_above_hull_meV_per_atom": 11, "magnetic_order": "none"}, "notes_on_the_results": {"notes": ["The free electrons' plasma energy is 1.33 eV (2.2 along a, 0.4 along b and 0.7 along c). The plasmon is given for light polarised along a, where the crystal conducts best. With the transitions between bands, the lowest plasmon lies at 1.13 eV, where that polarisation's ε₁ rises through zero and ε₂, with the free electrons' part, is 1.6. By axis, the lowest plasmons are: 1.13 eV along a, none under 8 eV along b and none under 8 eV (a zero at 0.15 eV is too damped) along c.", "Up to 8 eV, the mean ε₂ of the transitions between bands has local peaks of 6.0 at 1.0 eV, 9.1 at 2.2 eV and 8.6 at 3.9 eV. For light polarised along a, the ε₂ of the transitions between bands first reaches 1 at 0.81 eV. It is over 1 at the plasmon, so no clear window, in which it would stay under 1, opens there.", "At 633 nm, by axis, ε is 4.0 + 0.72i along a, 9.0 + 4.1i along b and 17 + 7.6i along c. Depending on the polarisation, it reflects 11% along a, 28% along b and 40% along c, a contrast of 28 points by the unrounded values.", "Between 0.5 and 5 eV, a small sphere of it in water absorbs with its most prominent peak at 0.74 eV, where its cross-section for each volume is 13 μm² per μm³ and ε is −3.4 + 2.0i for the polarisation that absorbs most. By 5 eV that cross-section has risen further, to 73. The sphere's plasmon needs ε₁ near −3.5 and a small ε₂.", "From 0.3 eV, the lowest energy that is looked at, to 0.81 eV the crystal is hyperbolic: ε₁ is negative for one polarisation and positive for another, and in both larger in size than ε₂. The loss matters least at 0.45 eV, where ε is −17 + 5.4i along a, 5.5 + 0.42i along b and 12 + 1.6i along c. Its upper end is set by the negative ε₁, and just beyond it ε is −1.8 + 1.9i along a.", "Its free electrons move almost only along one direction. Such a metal often opens a gap by a Peierls distortion, which needs a larger cell or less symmetry than the relaxation allows."]}, "run_times": {"this_property": ["r²SCAN+rVV10 single point with independent-particle optics (14 atoms, 120 k-points, 60-point k-mesh for the optics, 226 bands, k·p interpolation between the k-points): 1.7 min on 16 vCPUs (Intel Xeon)."]}}